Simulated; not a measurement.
{"formula": "Th4Cm3O14", "space_group": "C2/m", "property": "magnetic ground state among collinear orders", "method": {"name": "r²SCAN", "program": "dft", "known_error": "On compounds of Ce, Yb and the actinides in our tests, it told rightly whether a magnet has a net moment or is an antiferromagnet in 29 of 41, and gave moments to 30 of 43 that have no magnetic order."}, "notes": ["The moments are spins alone, and a site's is that within a sphere whose radius is about 0.4 of its atom's shortest bond.", "A label such as Cm1 counts that element's sites, in the structure's order.", "The values with spin–orbit coupling rest on a further run, with no atom moved and the spins started along c. All the others leave it out.", "Nearly all the compounds of Cm from which the hull is built are copies of like elements' compounds, so a missing competing phase is likelier than usual.", "A partly filled 5f shell has several states in r²SCAN, and a calculation can end in one that is up to 0.1 eV per atom above the lowest, with another gap and another ranking of the magnetic orders.", "The moments on curium are the spins alone, without the orbital moment, which opposes the spin and is usually as large or larger. The real moments on curium, and their order, may be quite different, or they may vanish.", "r²SCAN puts the filled 5f levels of curium too high and the empty ones too low, so the real gap may be much wider than r²SCAN's, as it was by 1.5 to 2 eV in our tests of three dioxides."], "caution": "Some of these results are doubtful; see the notes after them.", "structure": {"cell": {"a": 12.33, "b": 5.522, "c": 8.734, "beta": 98.12}, "sites": [["Th", "4i", 0.1414, 0, 0.4279], ["Th", "4i", 0.2864, 0, 0.8586], ["Cm", "2a", 0, 0, 0], ["Cm", "4i", 0.429, 0, 0.2849], ["O", "4h", 0, 0.2564, 0.5], ["O", "8j", 0.0686, 0.2498, 0.2127], ["O", "8j", 0.1407, 0.2493, 0.928], ["O", "8j", 0.2129, 0.2531, 0.6445]], "relaxed_in": "r²SCAN", "starting_structure": "a guess, made by putting other elements into another crystal's structure, with its cell estimated from like compounds, by learned potentials and a fit to DFT's volumes"}, "values": {"magnetic_order": "antiferromagnetic", "kind_of_order_is_decided_in_this_method": true, "net_moment_μB_per_formula_unit": 0.0, "site_moments_μB": {"Cm1": [5.87, -5.87], "Cm2": [5.87, -5.87], "O4": [0.04, -0.04]}, "with_spin_orbit": {"sizes_of_spin_moments_μB": {"Cm": 5.64}}, "without_it_on_the_same_k_points": {"sizes_of_spin_moments_μB": {"Cm": 5.87}}, "list_of_orders": [{"order": "the ground state's order (spins opposed in all of the Cm1–Cm2 pairs at 3.90 Å, all of the Cm2–Cm2 pairs at 3.92 Å and all of the Cm1–Cm2 pairs at 5.52 Å)", "energy_meV_per_magnetic_atom": -18.1}, {"order": "spins opposed in all of the Cm1–Cm2 pairs at 3.90 Å, all of the Cm2–Cm2 pairs at 3.92 Å and none of the Cm1–Cm2 pairs at 5.52 Å", "energy_meV_per_magnetic_atom": -16.5}, {"order": "spins opposed in all of the Cm1–Cm2 pairs at 3.90 Å, none of the Cm2–Cm2 pairs at 3.92 Å and all of the Cm1–Cm2 pairs at 5.52 Å", "energy_meV_per_magnetic_atom": -13.7}, {"order": "parallel spins", "energy_meV_per_magnetic_atom": 0}]}, "ground_state": {"method": "r²SCAN", "program": "dft", "energy_above_hull_meV_per_atom": 21}, "notes_on_the_results": {"notes": ["By their coarse meshes of k-points, the list's energies can be several meV off.", "Spins are opposed in all of the Cm1–Cm2 pairs at 3.90 Å and in all of the Cm2–Cm2 pairs at 3.92 Å. The spins form alternating (001) layers, 2.5 to 3.7 Å apart.", "This is the lowest state found from 13 collinear starts. The list's distances and energies, per Cm, are from rougher runs with fewer k-points, on the structure relaxed from parallel spins. With the two compared states relaxed and with the full k-points, this state lies 18.9 meV per Cm below parallel spins. The list leaves out further states, from −11.7 up. In the list, the state at 0 is a metal.", "The ground state's band edges weren't searched for again with spin–orbit coupling, so its gap with that may be too wide."]}}